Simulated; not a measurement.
{"formula": "Na2PuBr2Cl4", "space_group": "C2/m", "property": "relaxed structure and formation energy", "method": {"name": "r²SCAN+U (U = 1 eV on Pu)", "program": "dft", "known_error": "On 18 oxides and halides of Np and Pu in our tests, each left out of the fit of its elements' energies, it missed measured formation enthalpies by 0.04 eV per atom on average, but, partly against estimated enthalpies, it put some halides 0.05 to 0.27 too low."}, "notes": ["A learned potential took the relaxation's first steps, and DFT finished it. No distortion of lower symmetry was looked for, except any that an order of spins or orbitals brings, so the crystal may be unstable against one.", "The values with spin–orbit coupling rest on a further run, with no atom moved and the spins started along c. All the others leave it out.", "The hull is built from a list of measured and predicted phases of these elements, in the same method. Most of those were relaxed by a learned potential and then loosely by DFT, which in a few left the potential's cell as it was.", "The energies of the metals with a U, and of O₂, F₂ and Cl₂, each have a shift that is fitted to measured formation enthalpies.", "The density takes Pu's mass number as 244.", "The formation energy is relative to bcc Na, Pu's fitted energy, solid Br₂ and Cl₂'s fitted energy.", "Our list of phases has no other structure of this formula, so none was compared.", "The moments on plutonium are the spins alone, without the orbital moment, which opposes the spin and is usually as large or larger. The real moments on plutonium, and their order, may be quite different, or they may vanish.", "Plutonium has no stable isotope, so this crystal is radioactive.", "The formation energy isn't corrected for spin–orbit coupling.", "In our tests on NpO₂ and PuO₂, the gap in r²SCAN+U was 0.9 to 1.4 eV too narrow (against the measured gaps in McCleskey et al., J. Appl. Phys. 113, 013515, 2013).", "r²SCAN+U can choose the wrong magnetic order, or give one to a crystal that really has none."], "caution": "Some of these results are doubtful; see the notes after them.", "values": {"formation_energy_eV_per_atom": -1.923, "energy_above_hull_meV_per_atom": 36, "band_gap_eV": 1.04, "gap_is_direct": false, "least_direct_gap_eV": 1.06, "density_g_per_cm3": 3.59, "volume_Å3_per_atom": 30.39, "magnetic_order": "ferromagnetic", "kind_of_order_is_decided_in_this_method": false, "net_moment_μB_per_formula_unit": 4.0, "band_gap_with_spin_orbit_eV": 1.08, "dimensions_of_bonding": 3, "is_polar": false, "nearest_neighbours_Å": {"Pu–Cl": 2.62, "Pu–Br": 2.75, "Na–Cl": 2.81}, "neighbours": {"Na": "4 Cl (2 at 2.81 and 2 at 2.84 Å) and 1 Br at 2.92 Å [NaCl₄Br square pyramid]", "Pu": "4 Cl at 2.62 Å and 2 Br at 2.75 Å [PuCl₄Br₂ octahedron, angles 86 to 94°]", "Br": "1 Pu at 2.75 Å and 1 Na at 2.92 Å", "Cl": "1 Pu at 2.62 Å and 2 Na at 2.81 and 2.84 Å"}, "shortest_distances_of_other_pairs_Å": {"Na–Pu": 3.97}, "lowest_mixture_of_other_formulas": [{"formula": "PuCl3", "space_group": "P6_3/m", "share_of_atoms": 0.444, "formation_energy_eV_per_atom": -2.461, "structure_is_from": "the Materials Project"}, {"formula": "NaCl", "space_group": "Fm-3m", "share_of_atoms": 0.222, "formation_energy_eV_per_atom": -2.086, "structure_is_from": "the Materials Project"}, {"formula": "NaBr", "space_group": "Fm-3m", "share_of_atoms": 0.2, "formation_energy_eV_per_atom": -1.807, "structure_is_from": "the Materials Project"}, {"formula": "NaBr11", "space_group": "P-1", "share_of_atoms": 0.133, "formation_energy_eV_per_atom": -0.305, "structure_is_by_analogy": true}], "energy_above_that_mixture_meV_per_atom": 36}, "structure": {"cell": {"a": 12.325, "b": 7.49, "c": 6.783, "beta": 119.12}, "sites": [["Na", "4i", 0.252, 0, 0.6502], ["Pu", "2a", 0, 0, 0], ["Br", "4i", 0.2396, 0, 0.0698], ["Cl", "8j", 0.0779, 0.2384, 0.3228]], "relaxed_in": "r²SCAN+U (U = 1 eV on Pu)", "before_relaxation": {"source": "a calculated one, made by putting other elements into a structure from the Materials Project or the Crystallography Open Database and relaxing it with the learned potential PET-OMat", "space_group": "C2/m", "cell": {"a": 12.934, "b": 7.648, "c": 7.148, "beta": 121.2}, "sites": [["Na", "4i", 0.2488, 0, 0.6468], ["Pu", "2a", 0, 0, 0], ["Br", "4i", 0.2209, 0, 0.0324], ["Cl", "8j", 0.0832, 0.2365, 0.3096]]}}, "notes_on_the_results": {"notes": ["The lowest orders that were compared lie within 1 meV per magnetic atom of each other, so in this method the crystal would order only below about 10 K, if at all, unless other pairs of spins couple more strongly.", "Through its 1 Br and 4 Cl, Na shares edges with 2 Na and 1 Pu, and corners with 3 Pu. Through its 2 Br and 4 Cl, Pu shares edges with 2 Na, and corners with 6 Na.", "The magnetic order is undecided, since the lowest states are too close to rank with confidence.", "The gap depends on the order: in r²SCAN+U and on the same k-points, another state, with opposed spins and no net moment, has a gap that is 0.10 eV wider.", "Occupations of the f shells' natural orbitals, out of 1 for each spin, with U = 1 eV on Pu: Pu, majority 0.99 × 4, 0.23, 0.19, 0.07 and minority 0.12 × 2, 0.09, 0.04, 0.03 × 2, 0.00. These 5f orbitals are found without spin–orbit coupling, which would mix them, so the real states are combinations of them.", "The electrons with a U may settle in several states, and this is the lowest that a search found in this cell.", "The band gap is indirect, from Γ to the zone-boundary point k = (0, 0, 0.5). Both edges of the gap belong to the majority spin. The least direct gap within one spin lies at the zone-boundary point k = (0, 0, 0.5). Here k is in the reciprocal axes of the conventional cell."]}, "run_times": {"relaxation_and_ground_state": ["The learned potential PET-OMat, first guess at the structure, which DFT may not use (9 atoms): 8 s on 4 vCPUs (Intel Xeon).", "r²SCAN+U single point, 11 runs (spin-polarised): from 14 s (9 atoms, 24 k-points, light settings) to 65 s (18 atoms, 24 k-points, light settings) on 4 vCPUs (Intel Xeon), summing to 6.5 min.", "r²SCAN+U single point, 5 runs (spin-polarised): from 32 s (9 atoms, 144 k-points) to 39 s (18 atoms, 24 k-points, light settings) on 16 vCPUs, summing to 3.0 min.", "r²SCAN+U search for the lowest filling of the orbitals, 2 runs (9 atoms, 12 k-points, spin-polarised, light settings): 17 to 63 s each on 4 vCPUs (Intel Xeon).", "r²SCAN+U relaxation (9 atoms, 30 k-points, spin-polarised, 11 steps): 90 s on 16 vCPUs (Intel Xeon).", "r²SCAN+U single point with band energies, 2 runs (9 atoms, 144 k-points, spin-polarised): 18 s (bands at 47 k-points) and 36 s (bands at 78 k-points) on 16 vCPUs.", "r²SCAN+U single point with band energies (9 atoms, 24 k-points, bands at 12 k-points, spin-polarised): 39 s on 4 vCPUs (Intel Xeon).", "r²SCAN+U+SOC single point with band energies (9 atoms, 24 k-points, bands at 12 k-points): 76 s on 16 vCPUs (Intel Xeon).", "Together these used 2.3 vCPU-hours."]}}